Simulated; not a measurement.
{"material": "amorphous SiO₂/largely crystalline HfO₂ with an oxide layer of 75% Lu and 25% Ge", "family": "dipole layers between amorphous silica and largely crystalline hafnia", "design": {"dopant": "Ge", "codopant": "Lu", "share": 75}, "added_cations_1e14_per_cm2": {"Ge": 1.81, "Lu": 5.44}, "method": "Learned potentials made this structure. NEP89 quenched the two films, and PET-MAD relaxed them, and then, with every mass set to 25 u, melted the middle of the stack at 5000 K, held it at 3200 K for 4.5 ps, cooled it to 1400 K in 9 ps and then to 100 K, and relaxed it. r²SCAN at 500 eV (PAW, Γ point, dipole correction) then relaxed it for up to 12 steps, towards 0.12 eV/Å. Atoms tagged 0 stayed where the potentials put them, and those tagged 2 moved as one body. The undoped stacks' and crystalline oxides' values were calculated beforehand in the DFT code, with the same PAW files. A threshold shift is the vacuum step of a blank, which is the same stack with a layer of HfO₂, less this stack's.", "check_against_measurements": "This method missed its check: for six elements, differences between mean shifts were 0.32 V off, where 0.25 was allowed and predicting no change gives 0.44. That supports a large change's direction, and not its size. The other quantities are unchecked. No measured shift was compared for Ge. No measured shift was compared for Lu.", "limits": "There is no silicon channel, gate metal or fixed charge, and the layer was put at the interface by hand. The potentials have no explicit long-range electrostatics. PET-MAD's energies favour large dipoles more than r²SCAN's do, so it probably exaggerates differences between layers. The slab's free faces can set its gap. The melt's height is fixed by an assumed volume for each oxide, which the added thickness mostly repeats.", "note": "This is one small glass. Its step scatters from glass to glass by 0.6 to 1.2 V, depending on the layer, so only the mean of many is a prediction. A state's shares are as the DFT code divides it among the atoms, and another division would give other shares.", "zero_of_the_shifts": "The blank only adds HfO₂ to HfO₂, which should shift nothing, yet its vacuum step lies 0.26 ± 0.05 V from that of the stack with no layer, for an unknown cause. So the zero of these shifts is unsure by about that much, and those from the blank were mostly more negative than the measured ones. This layer's mean shift is negative from the blank and positive from the stack with no layer, so the calculation doesn't show which way it moves a threshold.", "threshold_shift_of_all_cells_V": {"mean": -0.256, "standard_error": 0.082, "cells": 127, "mean_from_the_stack_with_no_layer": 0.015}, "r2SCAN": {"vacuum_step_hafnia_less_silica_eV": -2.115, "slab_gap_eV": 3.567, "highest_filled_state_shares": {"O": 0.94, "Si": 0.04, "Hf": 0.01, "Ge": 0.0, "Lu": 0.0}, "lowest_empty_state_shares": {"O": 0.4, "Si": 0.0, "Hf": 0.6, "Ge": 0.0, "Lu": 0.0}, "threshold_shift_V": 0.492, "largest_force_left_eV_per_angstrom": 0.106, "dopants": {"Ge": {"effective_coordination_number": 3.95, "oxygen_bond_angstrom": 1.76, "share_of_its_oxygens_on_Si": 0.62, "share_of_its_oxygens_on_Hf": 0.25}, "Lu": {"effective_coordination_number": 5.0, "oxygen_bond_angstrom": 2.192, "share_of_its_oxygens_on_Si": 0.38, "share_of_its_oxygens_on_Hf": 0.67}}, "Si_O_Si_bridges": 40, "oxygens_on_one_Si": 17, "O_O_bonds": 0}, "structure_from_the_learned_potentials": {"cell_angstrom": [10.5, 10.5, 29.0], "elements": "O Si O Si O O O Si Si Si Si O O O O O O O Si O O O O O O O O Si Si O O O Si Si Si Si O O O O O Si O Si Si O O Si O O O Si Si Si O O Si O O O O O O O O O O Si Si O O Si O O O O Hf O Hf O Hf O O O O O O O Hf O O O O Hf O Hf Hf Hf Hf Hf O O O O O O O O Hf Hf O O O O O O O O Hf Hf O O Hf O Hf O O Hf O Hf O Hf O O Hf O Hf O Hf Hf O Hf O O O Ge O O O O O O O Lu O Ge Lu Lu O O Lu O O Lu Lu", "tags": "111000110111011110001100110111010010110011110001111000000001000001000001122112111111121221121221221122221211112111222112122222222112112122121122111111111111111111111", "positions_angstrom": [[7.576, 8.197, 16.739], [3.432, 2.424, 12.151], [7.472, 3.796, 12.421], [8.991, 2.382, 6.456], [5.299, 9.043, 7.356], [9.316, 6.219, 5.37], [1.926, 9.871, 10.186], [8.856, 0.71, 11.812], [4.609, 7.704, 7.939], [0.845, 5.598, 10.22], [5.964, 4.67, 15.655], [3.018, 1.768, 10.714], [9.418, 9.768, 7.718], [9.885, 7.495, 13.811], [6.973, 5.649, 9.859], [1.591, 7.007, 9.901], [4.34, 5.116, 9.631], [3.86, 3.095, 8.244], [1.38, 1.75, 6.816], [6.755, 5.609, 5.363], [1.45, 6.484, 15.615], [4.944, 7.568, 9.542], [10.026, 8.776, 5.37], [5.055, 3.831, 6.104], [9.878, 1.864, 12.23], [6.587, 2.467, 10.064], [8.08, 2.36, 7.81], [5.438, 6.14, 10.224], [9.03, 8.81, 13.69], [9.187, 9.712, 12.334], [10.437, 7.407, 7.568], [8.621, 0.849, 10.174], [5.292, 5.45, 6.037], [2.692, 6.386, 6.388], [2.58, 0.727, 9.54], [8.342, 5.941, 8.996], [5.264, 6.124, 11.839], [9.732, 5.458, 9.748], [0.071, 2.704, 6.729], [8.96, 0.892, 5.752], [1.78, 4.374, 9.687], [9.099, 0.465, 15.999], [0.636, 5.337, 11.805], [1.218, 8.46, 10.674], [9.948, 10.167, 6.22], [8.339, 5.241, 7.556], [8.464, 3.611, 5.538], [7.543, 1.502, 9.129], [7.365, 1.022, 12.53], [1.359, 8.101, 12.213], [8.469, 6.52, 18.646], [4.161, 2.634, 6.722], [5.199, 0.071, 7.871], [8.218, 5.172, 5.936], [0.951, 0.298, 6.217], [2.693, 2.35, 6.05], [10.4, 7.28, 5.937], [2.547, 5.174, 7.481], [3.906, 0.121, 8.849], [10.23, 8.669, 10.007], [8.208, 7.57, 8.837], [5.4, 6.366, 7.404], [3.919, 6.022, 5.353], [6.625, 0.3, 8.578], [1.715, 1.569, 8.379], [3.772, 4.003, 12.058], [4.995, 1.237, 6.744], [9.597, 8.398, 8.568], [3.162, 4.442, 8.808], [3.12, 7.67, 7.282], [1.366, 6.71, 5.536], [4.318, 5.297, 12.91], [2.758, 7.936, 18.046], [1.755, 9.83, 23.642], [1.756, 6.333, 23.647], [7.147, 4.576, 19.031], [1.406, 3.28, 18.345], [1.754, 2.83, 23.643], [6.996, 9.885, 17.988], [1.426, 3.232, 16.399], [4.362, 1.092, 19.507], [5.423, 8.378, 17.931], [0.021, 3.027, 20.008], [3.206, 2.697, 18.989], [2.585, 5.109, 18.634], [4.16, 4.583, 21.633], [0.027, 6.271, 20.077], [9.41, 4.588, 21.632], [2.906, 8.081, 23.218], [5.347, 9.833, 20.057], [0.037, 9.85, 19.944], [9.414, 8.08, 21.634], [0.174, 8.03, 17.895], [2.902, 1.081, 23.215], [6.681, 1.083, 21.83], [1.423, 6.481, 17.493], [0.32, 9.831, 22.113], [5.571, 6.332, 22.117], [4.171, 8.256, 19.466], [9.499, 8.004, 19.551], [9.407, 1.087, 21.63], [1.435, 4.583, 21.828], [9.446, 9.835, 23.581], [9.444, 2.835, 23.583], [7.819, 8.956, 19.46], [9.448, 6.332, 23.589], [5.801, 6.558, 15.811], [5.207, 4.701, 17.341], [1.174, 9.81, 18.054], [9.158, 4.712, 19.41], [6.685, 4.584, 21.827], [7.571, 1.09, 19.043], [7.536, 4.929, 16.31], [5.156, 6.391, 19.703], [4.156, 1.082, 21.633], [7.007, 6.332, 23.646], [4.197, 9.833, 23.591], [0.898, 1.307, 18.37], [1.078, 6.464, 13.561], [8.152, 1.083, 23.215], [2.367, 2.065, 13.256], [4.197, 6.33, 23.586], [8.156, 8.082, 23.217], [1.44, 8.082, 21.827], [2.903, 4.58, 23.217], [7.004, 2.834, 23.644], [6.687, 8.081, 21.829], [5.567, 2.834, 22.117], [7.006, 9.831, 23.644], [4.4, 4.478, 19.26], [7.478, 0.676, 16.197], [5.568, 9.831, 22.118], [9.017, 2.95, 18.052], [3.011, 10.141, 18.985], [0.317, 2.833, 22.114], [5.225, 4.772, 14.185], [8.154, 4.583, 23.216], [1.431, 1.082, 21.826], [9.532, 1.234, 19.348], [0.319, 6.333, 22.117], [5.472, 2.811, 19.928], [6.681, 6.361, 17.809], [4.162, 8.088, 21.636], [4.194, 2.832, 23.585], [6.146, 2.992, 15.686], [6.588, 8.07, 15.27], [0.045, 4.932, 17.835], [3.87, 1.056, 15.425], [5.301, 0.709, 17.765], [7.454, 8.327, 13.792], [9.89, 1.781, 15.511], [9.388, 9.806, 14.929], [1.807, 10.106, 16.237], [9.77, 3.915, 16.001], [10.307, 4.683, 14.147], [6.565, 2.472, 11.822], [6.877, 2.767, 17.8], [9.589, 3.902, 12.386], [3.067, 6.134, 13.408], [9.471, 10.44, 17.534], [1.781, 1.54, 15.151], [5.011, 1.903, 12.579], [5.447, 9.399, 15.194], [3.918, 9.808, 16.588], [5.784, 1.146, 14.669]]}, "structure_after_r2SCAN": {"cell_angstrom": [10.5, 10.5, 29.0], "elements": "O Si O Si O O O Si Si Si Si O O O O O O O Si O O O O O O O O Si Si O O O Si Si Si Si O O O O O Si O Si Si O O Si O O O Si Si Si O O Si O O O O O O O O O O Si Si O O Si O O O O Hf O Hf O Hf O O O O O O O Hf O O O O Hf O Hf Hf Hf Hf Hf O O O O O O O O Hf Hf O O O O O O O O Hf Hf O O Hf O Hf O O Hf O Hf O Hf O O Hf O Hf O Hf Hf O Hf O O O Ge O O O O O O O Lu O Ge Lu Lu O O Lu O O Lu Lu", "tags": "111000110111011110001100110111010010110011110001111000000001000001000001122112111111121221121221221122221211112111222112122222222112112122121122111111111111111111111", "positions_angstrom": [[7.341, 8.556, 16.558], [3.338, 2.606, 12.037], [7.296, 3.971, 12.305], [8.991, 2.382, 6.456], [5.299, 9.043, 7.356], [9.316, 6.219, 5.37], [1.906, 9.94, 10.175], [8.797, 0.932, 11.776], [4.609, 7.704, 7.939], [0.871, 5.662, 10.2], [5.803, 4.983, 15.548], [3.032, 1.861, 10.632], [9.418, 9.768, 7.718], [9.752, 7.706, 13.701], [6.971, 5.662, 9.861], [1.601, 7.078, 9.885], [4.355, 5.136, 9.595], [3.86, 3.095, 8.244], [1.38, 1.75, 6.816], [6.755, 5.609, 5.363], [1.327, 6.795, 15.513], [4.945, 7.601, 9.53], [10.026, 8.776, 5.37], [5.055, 3.831, 6.104], [9.759, 2.142, 12.183], [6.49, 2.522, 9.968], [8.08, 2.36, 7.81], [5.435, 6.176, 10.195], [8.928, 9.04, 13.59], [9.186, 9.947, 12.264], [10.437, 7.407, 7.568], [8.608, 0.996, 10.143], [5.292, 5.45, 6.037], [2.692, 6.386, 6.388], [2.591, 0.762, 9.521], [8.342, 5.941, 8.996], [5.205, 6.249, 11.794], [9.722, 5.459, 9.779], [0.071, 2.704, 6.729], [8.96, 0.892, 5.752], [1.778, 4.414, 9.685], [8.908, 0.746, 15.822], [0.657, 5.465, 11.78], [1.207, 8.537, 10.644], [9.948, 10.167, 6.22], [8.339, 5.241, 7.556], [8.464, 3.611, 5.538], [7.495, 1.545, 9.099], [7.283, 1.197, 12.456], [1.326, 8.254, 12.195], [8.317, 6.882, 18.392], [4.161, 2.634, 6.722], [5.199, 0.071, 7.871], [8.218, 5.172, 5.936], [0.951, 0.298, 6.217], [2.693, 2.35, 6.05], [10.4, 7.28, 5.937], [2.547, 5.174, 7.481], [3.906, 0.121, 8.849], [10.21, 8.692, 10.005], [8.208, 7.57, 8.837], [5.4, 6.366, 7.404], [3.919, 6.022, 5.353], [6.625, 0.3, 8.578], [1.715, 1.569, 8.379], [3.642, 4.187, 11.965], [4.995, 1.237, 6.744], [9.597, 8.398, 8.568], [3.162, 4.442, 8.808], [3.12, 7.67, 7.282], [1.366, 6.71, 5.536], [4.187, 5.475, 12.823], [2.488, 8.34, 17.906], [1.531, 10.255, 23.417], [1.532, 6.758, 23.421], [6.958, 4.99, 18.878], [1.218, 3.652, 18.115], [1.529, 3.255, 23.417], [6.748, 10.253, 17.792], [1.211, 3.577, 16.182], [4.135, 1.492, 19.273], [5.145, 8.787, 17.692], [-0.154, 3.437, 19.798], [3.02, 3.111, 18.776], [2.375, 5.504, 18.456], [3.936, 5.008, 21.408], [-0.156, 6.694, 19.842], [9.186, 5.013, 21.406], [2.682, 8.506, 22.993], [5.131, 10.244, 19.838], [-0.19, 10.243, 19.74], [9.189, 8.505, 21.408], [-0.069, 8.43, 17.67], [2.678, 1.506, 22.99], [6.457, 1.508, 21.604], [1.172, 6.857, 17.37], [0.096, 10.256, 21.888], [5.347, 6.757, 21.892], [3.948, 8.668, 19.253], [9.263, 8.405, 19.317], [9.182, 1.512, 21.405], [1.211, 5.008, 21.603], [9.222, 10.26, 23.356], [9.22, 3.26, 23.357], [7.516, 9.207, 19.219], [9.224, 6.757, 23.363], [5.611, 6.896, 15.62], [5.017, 5.078, 17.176], [0.962, 10.18, 17.848], [8.963, 5.105, 19.199], [6.461, 5.009, 21.602], [7.388, 1.405, 18.875], [7.366, 5.314, 16.163], [4.955, 6.812, 19.502], [3.932, 1.507, 21.407], [6.783, 6.757, 23.42], [3.973, 10.258, 23.365], [0.714, 1.691, 18.17], [0.958, 6.663, 13.49], [7.928, 1.508, 22.989], [2.194, 2.276, 13.061], [3.973, 6.755, 23.361], [7.932, 8.506, 22.992], [1.216, 8.507, 21.601], [2.678, 5.005, 22.991], [6.78, 3.259, 23.418], [6.463, 8.506, 21.603], [5.343, 3.258, 21.891], [6.782, 10.256, 23.418], [4.178, 4.896, 19.067], [7.29, 0.918, 16.0], [5.344, 10.256, 21.892], [8.787, 3.312, 17.9], [2.813, 10.548, 18.755], [0.093, 3.258, 21.888], [5.069, 4.957, 14.1], [7.93, 5.008, 22.991], [1.207, 1.507, 21.601], [9.345, 1.634, 19.138], [0.095, 6.758, 21.892], [5.276, 3.207, 19.707], [6.497, 6.77, 17.628], [3.938, 8.513, 21.41], [3.97, 3.257, 23.36], [6.026, 3.309, 15.65], [6.386, 8.408, 15.064], [-0.162, 5.272, 17.624], [3.643, 1.412, 15.281], [5.099, 1.105, 17.552], [7.332, 8.612, 13.634], [9.657, 2.081, 15.329], [9.262, 10.035, 14.838], [1.572, 10.438, 16.028], [9.508, 4.219, 15.831], [10.085, 4.961, 14.004], [6.461, 2.606, 11.715], [6.648, 3.13, 17.742], [9.417, 4.179, 12.208], [2.954, 6.319, 13.332], [9.293, 10.808, 17.376], [1.548, 1.864, 14.947], [4.905, 2.104, 12.504], [5.24, 9.735, 14.977], [3.688, 10.134, 16.368], [5.588, 1.494, 14.587]]}, "run_times": ["melt and quench of 2 cells with the learned potential PET-MAD, 64 runs (165 atoms): 2,014 to 6,081 s each on 4 vCPUs (AMD EPYC, Intel Xeon).", "r²SCAN relaxation, 128 runs (165 atoms): 111 to 1,196 s each on 16 vCPUs (AMD EPYC, Intel Xeon).", "HSE06 single point, 4 runs (165 atoms): 721 to 975 s each on 16 vCPUs (AMD EPYC, Intel Xeon)."]}